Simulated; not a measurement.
{"material": "amorphous Ta₀.₈Zr₀.₂O₂.₄ on Si", "family": "amorphous insulators on silicon, germanium and other cubic channels", "design": {"channel": "Si", "host": "Ta", "guest": "Zr", "share": 0.2, "nitrogen": 0}, "what": "one cell of amorphous Ta₀.₈Zr₀.₂O₂.₄", "formula": "Ta24Zr6O72", "method": "Quenched from the melt with the learned potential PET-MAD, which also gave the vibrations, and relaxed with its cell in r²SCAN (our DFT code). The gap with vibrations is from one snapshot, so its difference from the gap at rest is noisy. A gap is at Γ. It passes over one filled level for every 20 anions, and up to as many empty ones that are spread over fewer than ten atoms. The optical permittivity is from r²SCAN in VASP.", "check_against_measurements": {"summary": "This method failed its check, against internal photoemission from one group on 12 channels and photoemission from seven groups on silicon. Between channels, a change in the insulator's conduction edge over the channel's valence edge was 0.68 eV off (root mean square), where 0.5 was allowed and predicting no change gives 0.70. A change of insulator was 0.69 eV off for electrons, against 0.64, and 0.87 for holes, against 0.92. Without silica, both were about twice as far off as predicting no change. Against internal photoemission, the conduction edges of insulators other than silica lay 0.5 eV too low on silicon, on average, and 0.5 eV too high on germanium. Barriers for holes were 0.7 eV too high on average, and Al₂O₃'s and HfO₂'s on silicon 0.9 to 2.3 eV too high. Nine of the alloy channels weren't compared, SiGe among them. The channel's gap, which the barrier for electrons subtracts, is unchecked, as are the density, the permittivity and the bonds.", "properties": {}}, "caveats": ["By our own rule, a cell is partly crystallised if its cations' strongest Bragg peak is over half a perfect crystal's. Glassy ones have 0.15 to 0.4 of it, and some lie between.", "The hybrid's gaps of these glasses can miss those of real films by about 2 eV either way. Silica's is 9.9 eV against a measured 8.9 (Afanas'ev and Stesmans, 2000)."], "quench_ps": 13.8, "partly_crystallised": false, "density_g_cm3": 6.341, "optical_permittivity_zz": 3.938, "gap_ev": {"r2scan": 4.157, "hse06": 5.232, "dielectric_dependent_pbe0": 6.036, "dielectric_dependent_pbe0_with_vibrations": 5.596}, "cations": {"Ta": {"anions_around": 5.458, "median_bond_angstrom": 1.941}, "Zr": {"anions_around": 6.0, "median_bond_angstrom": 2.104}}, "largest_force_left_ev_angstrom": 0.042, "structure_from_learned_potential": {"lattice_angstrom": [[11.824, 0.0, 0.0], [0.0, 11.824, 0.0], [0.0, 0.0, 11.824]], "sites_fractional": [["O", 0.4692, 0.8137, 0.0553], ["O", 0.2999, 0.6264, 0.9213], ["O", 0.8496, 0.6537, 0.2623], ["O", 0.4537, 0.94, 0.4858], ["Zr", 0.8422, 0.4942, 0.4987], ["O", 0.3654, 0.7199, 0.6944], ["O", 0.7501, 0.4949, 0.6371], ["O", 0.0295, 0.3003, 0.9798], ["O", 0.9795, 0.7242, 0.6164], ["Zr", 0.9787, 0.6969, 0.7867], ["Ta", 0.6501, 0.1541, 0.8199], ["Ta", 0.3288, 0.5874, 0.7758], ["O", 0.2988, 0.7986, 0.4761], ["O", 0.9782, 0.8113, 0.381], ["Ta", 0.0419, 0.083, 0.5024], ["O", 0.4715, 0.5323, 0.8046], ["O", 0.6476, 0.0016, 0.8008], ["Ta", 0.6268, 0.5155, 0.733], ["O", 0.41, 0.8871, 0.2721], ["O", 0.9749, 0.9486, 0.5574], ["O", 0.4932, 0.5903, 0.037], ["O", 0.3474, 0.101, 0.3494], ["O", 0.8122, 0.3517, 0.0276], ["O", 0.2867, 0.3357, 0.3256], ["Ta", 0.6293, 0.9156, 0.4965], ["O", 0.0715, 0.1465, 0.6396], ["Ta", 0.9911, 0.5809, 0.2307], ["Ta", 0.1717, 0.1727, 0.7733], ["O", 0.9774, 0.0751, 0.9511], ["O", 0.7665, 0.3545, 0.4515], ["O", 0.3983, 0.5524, 0.2349], ["O", 0.186, 0.0089, 0.4729], ["O", 0.1496, 0.532, 0.2754], ["O", 0.0503, 0.8125, 0.8879], ["Zr", 0.491, 0.5319, 0.37], ["Ta", 0.5989, 0.7104, 0.0497], ["O", 0.6278, 0.6696, 0.7155], ["Ta", 0.1316, 0.3961, 0.3531], ["Ta", 0.8962, 0.8147, 0.5195], ["Zr", 0.6804, 0.8281, 0.7616], ["O", 0.2997, 0.1887, 0.6911], ["O", 0.6505, 0.5703, 0.347], ["Ta", 0.9036, 0.2132, 0.9977], ["O", 0.7551, 0.8671, 0.3918], ["O", 0.6484, 0.762, 0.1949], ["Zr", 0.1908, 0.3003, 0.0569], ["Ta", 0.4325, 0.7631, 0.5507], ["Ta", 0.4132, 0.2476, 0.3614], ["Ta", 0.1193, 0.4454, 0.659], ["O", 0.406, 0.0301, 0.0898], ["O", 0.4269, 0.238, 0.5226], ["O", 0.2072, 0.9025, 0.263], ["O", 0.5722, 0.7685, 0.4333], ["O", 0.0164, 0.0266, 0.3216], ["O", 0.645, 0.7867, 0.9238], ["O", 0.2796, 0.723, 0.1302], ["O", 0.2272, 0.2258, 0.9113], ["O", 0.152, 0.0215, 0.8256], ["O", 0.0769, 0.2264, 0.3924], ["O", 0.4358, 0.6088, 0.5099], ["O", 0.2373, 0.4637, 0.0644], ["O", 0.0808, 0.3285, 0.2079], ["Ta", 0.3372, 0.5842, 0.0879], ["Ta", 0.3453, 0.8764, 0.1276], ["O", 0.1528, 0.5835, 0.7362], ["Zr", 0.7423, 0.2025, 0.5134], ["O", 0.0562, 0.7208, 0.1929], ["O", 0.5198, 0.1976, 0.2422], ["O", 0.7295, 0.6056, 0.0493], ["O", 0.2218, 0.9232, 0.0275], ["O", 0.6426, 0.0701, 0.4639], ["O", 0.5374, 0.4122, 0.6351], ["O", 0.5522, 0.8565, 0.6364], ["O", 0.3648, 0.2732, 0.0813], ["O", 0.8887, 0.1409, 0.4849], ["O", 0.9242, 0.5592, 0.8691], ["O", 0.9718, 0.4733, 0.3655], ["O", 0.5056, 0.2336, 0.7761], ["O", 0.0997, 0.3251, 0.7544], ["O", 0.703, 0.4717, 0.8649], ["Ta", 0.0842, 0.9497, 0.9561], ["Ta", 0.8217, 0.5005, 0.9772], ["O", 0.5832, 0.1727, 0.9768], ["O", 0.9486, 0.52, 0.097], ["O", 0.1726, 0.4189, 0.5091], ["O", 0.7926, 0.1851, 0.8824], ["Ta", 0.3177, 0.9488, 0.3964], ["O", 0.5153, 0.3722, 0.3778], ["Ta", 0.7181, 0.7144, 0.3328], ["Ta", 0.0392, 0.166, 0.2389], ["O", 0.0071, 0.9275, 0.11], ["Ta", 0.0534, 0.8726, 0.2491], ["O", 0.9026, 0.1736, 0.1566], ["O", 0.7576, 0.8833, 0.5995], ["O", 0.838, 0.7778, 0.7886], ["O", 0.1538, 0.139, 0.1401], ["Ta", 0.4752, 0.1676, 0.0924], ["O", 0.9748, 0.4729, 0.6079], ["O", 0.7041, 0.2043, 0.6754], ["O", 0.3061, 0.4283, 0.6999], ["Ta", 0.4211, 0.3076, 0.6667], ["O", 0.8092, 0.669, 0.4762]]}, "structure_after_r2scan": {"lattice_angstrom": [[11.53, 0.117, -0.116], [0.117, 11.728, -0.042], [-0.116, -0.042, 11.703]], "sites_fractional": [["O", 0.4517, 0.7493, 0.0631], ["O", 0.3143, 0.5993, 0.937], ["O", 0.8395, 0.6182, 0.296], ["O", 0.4618, 0.9999, 0.4593], ["Zr", 0.8362, 0.5093, 0.4598], ["O", 0.3772, 0.7083, 0.7099], ["O", 0.7348, 0.4346, 0.5924], ["O", 0.0362, 0.2718, 0.9583], ["O", 0.032, 0.7573, 0.6168], ["Zr", 0.0057, 0.72, 0.7815], ["Ta", 0.6481, 0.1516, 0.8075], ["Ta", 0.3363, 0.5744, 0.7858], ["O", 0.3243, 0.8292, 0.4991], ["O", 0.9506, 0.8261, 0.3948], ["Ta", 0.0229, 0.1091, 0.5136], ["O", 0.4892, 0.5132, 0.7945], ["O", 0.6581, 0.9937, 0.7944], ["Ta", 0.6281, 0.5074, 0.6989], ["O", 0.3995, 0.8878, 0.2765], ["O", 0.9575, 0.9725, 0.561], ["O", 0.53, 0.5487, 0.0325], ["O", 0.3327, 0.1152, 0.3356], ["O", 0.8135, 0.3691, 0.0043], ["O", 0.3218, 0.3821, 0.3698], ["Ta", 0.6241, 0.9321, 0.4808], ["O", 0.0583, 0.1566, 0.6595], ["Ta", 0.9946, 0.5731, 0.2349], ["Ta", 0.1476, 0.2144, 0.795], ["O", 0.9304, 0.0637, 0.9644], ["O", 0.7882, 0.3676, 0.3908], ["O", 0.4464, 0.5374, 0.2447], ["O", 0.1784, 0.0273, 0.4833], ["O", 0.1558, 0.5323, 0.2747], ["O", 0.0434, 0.8482, 0.8866], ["Zr", 0.4801, 0.4697, 0.3963], ["Ta", 0.6052, 0.6861, 0.0352], ["O", 0.6134, 0.6592, 0.6589], ["Ta", 0.1602, 0.395, 0.3606], ["Ta", 0.8994, 0.8223, 0.5504], ["Zr", 0.6717, 0.8282, 0.7439], ["O", 0.2749, 0.2044, 0.7022], ["O", 0.6404, 0.5628, 0.3935], ["Ta", 0.8924, 0.22, 0.9939], ["O", 0.7156, 0.8782, 0.3609], ["O", 0.6447, 0.7269, 0.1923], ["Zr", 0.2115, 0.29, 0.0569], ["Ta", 0.4423, 0.7401, 0.5621], ["Ta", 0.4835, 0.1583, 0.3919], ["Ta", 0.0976, 0.4744, 0.6597], ["O", 0.4362, 0.9666, 0.0645], ["O", 0.4235, 0.2141, 0.5391], ["O", 0.1907, 0.8957, 0.2857], ["O", 0.5603, 0.7723, 0.4397], ["O", 0.0013, 0.0418, 0.3295], ["O", 0.6245, 0.763, 0.8947], ["O", 0.2756, 0.6946, 0.1587], ["O", 0.242, 0.3056, 0.8949], ["O", 0.146, 0.0771, 0.8825], ["O", 0.0845, 0.2349, 0.3955], ["O", 0.4171, 0.5975, 0.4963], ["O", 0.2852, 0.4393, 0.0949], ["O", 0.1131, 0.3209, 0.2092], ["Ta", 0.3705, 0.5717, 0.1036], ["Ta", 0.3371, 0.8455, 0.1376], ["O", 0.1586, 0.6055, 0.7427], ["Zr", 0.7228, 0.262, 0.5007], ["O", 0.0342, 0.7243, 0.212], ["O", 0.5448, 0.13, 0.2366], ["O", 0.7656, 0.629, 0.0294], ["O", 0.2108, 0.9099, 0.0523], ["O", 0.6409, 0.0992, 0.4505], ["O", 0.5134, 0.4124, 0.6024], ["O", 0.5394, 0.8693, 0.626], ["O", 0.3591, 0.2031, 0.0816], ["O", 0.8763, 0.1818, 0.4969], ["O", 0.9583, 0.578, 0.8604], ["O", 0.9869, 0.4703, 0.3697], ["O", 0.5001, 0.2444, 0.7863], ["O", 0.0594, 0.3553, 0.7506], ["O", 0.732, 0.5033, 0.826], ["Ta", 0.0705, 0.9724, 0.9842], ["Ta", 0.8464, 0.5155, 0.9556], ["O", 0.5921, 0.1461, 0.9738], ["O", 0.9639, 0.5157, 0.0912], ["O", 0.1569, 0.4225, 0.5223], ["O", 0.7891, 0.204, 0.8635], ["Ta", 0.3003, 0.9648, 0.4012], ["O", 0.5604, 0.306, 0.3952], ["Ta", 0.6959, 0.7063, 0.3452], ["Ta", 0.033, 0.175, 0.2395], ["O", 0.984, 0.9276, 0.1233], ["Ta", 0.0309, 0.8785, 0.2675], ["O", 0.8932, 0.2051, 0.1602], ["O", 0.7464, 0.9089, 0.5884], ["O", 0.8443, 0.7768, 0.7291], ["O", 0.1245, 0.1198, 0.1231], ["Ta", 0.4888, 0.1108, 0.087], ["O", 0.9577, 0.526, 0.6016], ["O", 0.6799, 0.2038, 0.662], ["O", 0.2941, 0.434, 0.7025], ["Ta", 0.4064, 0.3026, 0.67], ["O", 0.7995, 0.6966, 0.493]]}, "run_times": ["r²SCAN and HSE06 on the channel's crystal in our DFT code (8 atoms): 26 s on 16 vCPUs (Intel Xeon).", "melt, quench and vibrations of the glass with PET-MAD, 6 runs (102 atoms): 1,715 to 2,335 s each on 4 vCPUs (AMD EPYC).", "r²SCAN relaxation of the glass in our DFT code, 6 runs (102 atoms): 155 to 706 s each on 16 vCPUs (AMD EPYC, Intel Xeon).", "levels of the glass in our DFT code, once with HSE06 and twice with dielectric-dependent PBE0, 6 runs (102 atoms): 249 to 494 s each on 16 vCPUs (AMD EPYC, Intel Xeon).", "melt and quench of the insulator on the channel with PET-MAD, 10 runs (206 atoms): 583 to 1,269 s each on 16 vCPUs (AMD EPYC, Intel Xeon).", "r²SCAN relaxation of the stack in our DFT code, 10 runs (206 atoms): 92 to 296 s each on 16 vCPUs (AMD EPYC, Intel Xeon)."]}